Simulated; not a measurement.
{"formula": "TlNb(PO4)2", "space_group": "C2/m", "property": "relaxed structure and formation energy", "method": {"name": "r²SCAN", "program": "our DFT code", "known_error": "On oxides and halides in our tests, it missed measured formation enthalpies by 0.07 eV per atom and volumes by 1% on average. Its competing phases and elements may have used any of our builds. Put on one zero, their energies agreed within 0.13 meV per atom in nine of ten, but about one magnetic run in fifty ended in another state."}, "notes": ["A learned potential took the relaxation's first steps, and DFT finished it. No distortion of lower symmetry was looked for, except any that an order of spins or orbitals brings, so the crystal may be unstable against one.", "The values with spin–orbit coupling rest on a further run, with no atom moved. All the others leave it out. In our tests on six compounds, our DFT code and VASP differed by 0.01 eV per atom on average in the coupling's effect on the formation energy.", "The hull is built from a list of measured and predicted phases of these elements, in the same method. Most of those were relaxed by a learned potential and then loosely by DFT, which in a few left the potential's cell as it was.", "In our tests the cohesive energies of 22 transition metals missed by 0.4 eV per atom on average, and a compound carries its elements' errors in proportion.", "Without spin–orbit coupling, which lowers free atoms of Tl, Pb, Bi and Po, the cohesive energy is too high.", "A label such as O1 counts that element's sites, in the structure's order.", "The formation energy is relative to hcp Tl, bcc Nb, black P (measured enthalpies usually start from red P or else from white P, which lies higher) and O₂ molecules.", "The gap in r²SCAN is typically 20 to 30% too narrow, by our tests."], "values": {"formation_energy_eV_per_atom": -2.403, "energy_above_hull_meV_per_atom": 0, "cohesive_energy_eV_per_atom": 5.57, "band_gap_eV": 2.94, "gap_is_direct": false, "least_direct_gap_eV": 2.99, "density_g_per_cm3": 4.28, "volume_Å3_per_atom": 15.75, "magnetic_order": "none", "formation_energy_with_spin_orbit_eV_per_atom": -2.386, "band_gap_with_spin_orbit_eV": 2.92, "least_direct_gap_with_spin_orbit_eV": 2.98, "dimensions_of_bonding": 3, "is_polar": false, "nearest_neighbours_Å": {"P–O": 1.48, "Nb–O": 1.94, "Tl–O": 2.97}, "neighbours": {"Tl": "10 O (2 at 2.97, 4 at 3.16 and 4 at 3.22 Å)", "Nb": "6 O (2 at 1.94 and 4 at 1.98 Å) [NbO₆ octahedron]", "P": "4 O (1 at 1.48 and 3 at 1.56 Å)", "O1": "1 P at 1.56 Å and 1 Nb at 1.94 Å (P–O–Nb 160°)", "O2": "1 P at 1.48 Å and 3 Tl (1 at 2.97 and 2 at 3.22 Å)", "O3": "1 P at 1.56 Å, 1 Nb at 1.98 Å (P–O–Nb 148°) and 1 Tl at 3.16 Å"}, "lowest_mixture_of_other_formulas": [{"formula": "NbO(PO4)", "space_group": "P2_1/c", "share_of_atoms": 0.583, "formation_energy_eV_per_atom": -2.694, "structure_is_from": "the Materials Project"}, {"formula": "TlPO3", "space_group": "P-42_1c", "share_of_atoms": 0.417, "formation_energy_eV_per_atom": -1.987, "structure_is_from": "the Materials Project"}], "energy_above_that_mixture_meV_per_atom": -4}, "structure": {"cell": {"a": 8.639, "b": 5.251, "c": 8.342, "beta": 93}, "sites": [["Tl", "2a", 0, 0, 0], ["Nb", "2c", 0, 0, 0.5], ["P", "4i", 0.3568, 0, 0.7049], ["O", "4i", 0.2139, 0, 0.5823], ["O", "4i", 0.316, 0, 0.8748], ["O", "8j", 0.0458, 0.2636, 0.3402]], "relaxed_in": "r²SCAN", "before_relaxation": {"source": "a calculated one from the Open Quantum Materials Database", "space_group": "C2/m", "cell": {"a": 8.556, "b": 5.25, "c": 8.247, "beta": 93.37}, "sites": [["Tl", "2a", 0, 0, 0], ["Nb", "2c", 0, 0, 0.5], ["P", "4i", 0.36, 0, 0.7103], ["O", "4i", 0.2201, 0, 0.5786], ["O", "4i", 0.3134, 0, 0.8814], ["O", "8j", 0.0391, 0.2634, 0.3323]]}}, "notes_on_the_results": {"notes": ["Through its 10 O, Tl shares edges with 6 Tl, 2 Nb and 4 P, and corners with 2 P. Through its 6 O, Nb shares edges with 2 Tl, and corners with 6 P. Through its 4 O, P shares edges with 2 Tl, and corners with 1 Tl and 3 Nb.", "Another structure of this formula, one from the Materials Project in space group P2_1/c, lies 5 meV per atom above the crystal, which counts as a tie, and its volume is about 3% smaller.", "The relaxed crystal is itself among the listed phases, one from OQMD.", "No moments survive from a start with parallel spins.", "The band gap is indirect, from the zone-boundary point k = (1, 0, −0.5) to the zone-boundary point k = (0, 0, 0.5). The least direct gap lies at the zone-boundary point k = (1, 0, −0.5). Here k is in the reciprocal axes of the conventional cell."]}, "run_times": {"relaxation_and_ground_state": ["The learned potential PET-MAD, first guess at the structure, which DFT may not use (12 atoms): 18 s on 4 vCPUs (AMD EPYC).", "Our DFT code, r²SCAN single point, 2 runs (12 atoms): 11 s (36 k-points) and 24 s (48 k-points, spin-polarised) on 4 vCPUs (Intel Xeon).", "Our DFT code, r²SCAN relaxation (12 atoms, 48 k-points, 8 steps): 29 s on 4 vCPUs (Intel Xeon).", "Our DFT code, r²SCAN relaxation (12 atoms, 243 k-points, 2 steps): 5 s on 16 vCPUs (AMD EPYC).", "Our DFT code, r²SCAN single point with band energies (12 atoms, 48 k-points, bands at 104 k-points): 14 s on 16 vCPUs (Intel Xeon).", "Our DFT code, r²SCAN single point with band energies, 3 runs (12 atoms, 48 k-points): from 13 s (bands at 15 k-points) to 30 s (bands at 60 k-points) on 4 vCPUs (Intel Xeon), summing to 58 s.", "Our DFT code, r²SCAN+SOC single point with band energies (12 atoms, 36 k-points, bands at 10 k-points): 7 s on 16 vCPUs (Intel Xeon).", "Together these used 16 vCPU-minutes."]}}